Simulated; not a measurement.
{"formula": "GeS2", "space_group": "I4_1/acd", "property": "point defect", "of": {"defect": "interstitial Ge"}, "method": {"name": "r²SCAN+rVV10 supercell at one k-point, searched from several starting structures in PBEsol, corrected for its size, and set against HSE06's band edges", "program": "VASP 6.6.1, with our DFT code for the band edges and the permittivity, and pydefect 0.10.1 for the correction", "known_error": "This sort of defect wasn't checked systematically, but donors' levels deeper than 0.1 eV were 0.4 eV from measured ones on average, and anion vacancies' 0.6 eV; formation energies were 0.5 eV off for Schottky and Frenkel pairs, nearly all in halides, and a like calculation of neutral oxygen vacancies was 0.8 eV off."}, "notes": ["Charges from +4 to 0 were calculated, in a supercell of 48 atoms whose images lie 11.0 Å apart. There, at one mean-value k-point, away from Γ, VASP relaxed 22 defect structures with PBEsol, and then, with r²SCAN+rVV10, the best at each charge that the defect held. A relaxation stops, often at its first step in the second functional, once it is predicted to gain under 4 meV more in the first or 8 meV in the second, and that gain is counted. One that runs out of steps may have up to 50 meV left. The size correction (after Kumagai and Oba) uses a static permittivity of 6.4 to 6.8 by axis.", "The remaining notes are on the crystal's structure and ground state.", "The gap in r²SCAN+rVV10 is typically 20 to 30% too narrow, by our tests."], "caution": "Some of these results are doubtful; see the notes after them.", "structure": {"origin_choice": 2, "cell": {"a": 11.046, "c": 18.837}, "sites": [["Ge", "32g", 0.0943, 0.1247, 0.3109], ["S", "16d", 0, 0.25, 0.0137], ["S", "16e", 0.2125, 0, 0.25], ["S", "32g", 0.0307, 0.0136, 0.8759]], "relaxed_in": "r²SCAN+rVV10", "starting_structure": "a calculated one from the Materials Project"}, "values": {"host_band_gap_eV": 3.36, "stable_charges": [2, 0], "further_charges_may_be_stable": true, "transition_levels": [{"charges": "+2/0", "above_valence_band_eV": 1.5, "below_conduction_band_eV": 1.85}], "formation_energy_with_fermi_level_at_valence_band_top_eV": {"+4": -0.47, "+3": -0.65, "+2": -1.12, "+1": 0.8, "0": 1.88}, "formation_energy_with_fermi_level_in_mid_gap_eV": 1.88, "growth_for_these_energies": {"favours_the_defect": "most", "chemical_potentials_from_elements_at_0_K_eV": {"Ge": 0.0}, "in_equilibrium_with": ["elemental Ge"]}, "opposite_growth": {"chemical_potentials_from_elements_at_0_K_eV": {"Ge": -1.19}, "in_equilibrium_with": ["elemental S"], "adds_to_formation_energy_eV": 1.19}, "capture_of_a_carrier": {"charge_before": 1, "captures": "hole", "zero_phonon_line_eV": 1.92, "relaxation_energy_eV": 0.95, "mean_phonon_energy_meV": 27, "huang_rhys_factor": 35.6, "classical_barrier_to_nonradiative_capture_eV": 0.25, "emission_peak_if_radiative_eV": 0.98, "emission_width_at_300_K_eV": 0.54}}, "ground_state": {"method": "r²SCAN+rVV10", "program": "our DFT code", "energy_above_hull_meV_per_atom": 0, "magnetic_order": "none"}, "notes_on_the_results": {"notes": ["Aligned by the mean electrostatic potential, HSE06's valence-band top lies 0.47 eV below r²SCAN+rVV10's, and its conduction-band bottom 0.31 eV above r²SCAN+rVV10's, whose gap is 2.58 eV with the supercell's settings. Unless it is said below, a deep level stays put while those edges move, so its depth changes by that edge's shift.", "The level (+2/0) takes more than one electron at once (negative U), and there the charge +1 lies 0.42 eV higher.", "At a charge of +2, it has 6 S at 2.69 to 2.89 Å and 2 Ge at 2.94 Å. At a charge of 0, it has 2 S at 2.33 to 2.53 Å and 1 Ge at 2.47 Å, and 3 S atoms have moved 0.7 to 0.9 Å off their sites.", "At a charge of +4 it or the atoms near it can rearrange, but the best such structure that was found misses being stable by 0.66 eV where it comes nearest: it has 4 S at 2.28 to 2.35 Å.", "At a charge of +1 the defect can capture a hole from the valence-band top, which frees 1.92 eV. The atoms then move, by 4.8 amu^½ Å in mass-weighted distance, and give 0.95 eV to phonons, so the emission peaks at 0.98 eV. Of that relaxation, 0.10 eV is the correction for the cell's size, mostly for the ions' polarisation beyond it. The motion and its forces are only those within the cell. By the forces that set off that motion, the phonons' mean energy is 27 meV, and so the Huang–Rhys factor is 36. That makes the band 0.37 eV wide at half its height in the cold, and 0.54 eV at 300 K. The two states' parabolas cross 0.25 eV up, which is the classical barrier to capture without light. Any error in HSE06's gap passes into these energies. This capture is at the level (+2/+1), 1.92 eV above the valence-band top and 1.43 eV below the conduction-band bottom. That isn't among the levels above, since the state at a charge of +1 misses being stable by 0.42 eV where it comes nearest. In that state, with one unpaired electron and 85% of the atoms' spin on one Ge and three S, it has 6 S at 2.55 to 3.07 Å and 2 Ge at 2.93 to 3.05 Å. Stiff modes rule the phonons' mean energy, so the Huang–Rhys factor is a lower bound. In our tests in GaN, this method's emission peaks were 0.15 to 0.9 eV too low.", "At a charge of +4, +2 and 0 at least one starting structure didn't settle, or rearranged the whole cell, and is left out. No run was made at a negative charge, since the search stops where PBEsol shows no level of the defect's own for more electrons, so such a state isn't ruled out.", "With the Fermi level less than 0.56 eV above the valence-band top its energy is below zero, so it would form until it had pushed the Fermi level back.", "The size correction reaches 4.2 eV, so the energy at a charge of +4 and +3 is less sure. Each charge's spin was chosen at a k-point that splits degenerate levels, and in PBEsol unless another came close there, so a higher one may be the true one. Only its likeliest places were calculated, so a lower one may have been missed. Only the nearest neighbours are listed, so longer bonds may be left out. HSE06 often makes so wide a gap too narrow, by a few tenths of an eV or, in the widest, by over 2 eV, so levels may lie further from one edge or both than is given, and one just inside the true gap may be missed. The edges' error also passes into the formation energies of charged states, and of those with a shallow or localised carrier.", "Another form of this crystal is 2 meV per atom lower, so this one may be unstable to a distortion that this supercell can't hold."]}, "run_times": {"this_property": ["Our DFT code, r²SCAN single point (48 atoms, 2×2×2 k-mesh): 22 s on 4 vCPUs (AMD EPYC).", "Our DFT code, r²SCAN single point (48 atoms, 32 k-points): 20 s on 16 vCPUs (AMD EPYC).", "Our DFT code, r²SCAN single point with band energies, 4 runs (48 atoms): from 15 s (16 k-points, bands at 4 k-points) to 40 s (2×2×2 k-mesh, bands at 31 k-points) on 16 vCPUs (AMD EPYC), summing to 99 s.", "Our DFT code, HSE06 single point with band energies (48 atoms, 9 k-points, bands at 2 k-points): 3.8 min on 32 vCPUs (AMD EPYC).", "Our DFT code, r²SCAN DFPT Γ-point phonons, permittivity and Born charges with their ground state (48 atoms, 16 k-points, further k-points of its own for the field's response): 4.5 min on 16 vCPUs (AMD EPYC).", "pydefect, finite-size charge corrections, 22 runs: 2 to 4 s each on 4 vCPUs, summing to 53 s.", "Its runs, timed or not, include those on the perfect crystal, and any on an element, but not those behind its hull of competing phases."]}}